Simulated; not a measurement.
{"formula": "BaCuSn2", "space_group": "Cmcm", "property": "surface energy and work function", "of": {"face": "(0 1 0)", "terminations": ["Cu, with 2 Sn at 1.37 Å beneath it as cut", "Ba, with Sn at 1.28 Å beneath it as cut"]}, "method": {"name": "r²SCAN on a slab", "program": "dft", "known_error": "In our r²SCAN tests, work functions were 0.2 eV too low on average and up to 0.7 (37 faces of 16 crystals), and five elements' mean surface energies within 21% of measurement; compounds' are untested."}, "notes": ["The surface stress is rough: in our test on one face of a metal, it went from 0.8 to 1.9 N/m with the mesh and the thickness.", "The slab's two sides differ, so its energy and stress are their means, and any pair of numbers is in the order of the terminations.", "The slab is bare and stoichiometric. A learned potential (PET-OMat) chose its cut and starting positions, from which r²SCAN relaxed it, with its middle held. A reconstruction may have been missed, and no other thickness was tried.", "The values leave out spin–orbit coupling."], "structure": {"cell": {"a": 4.832, "b": 19.423, "c": 4.672}, "sites": [["Ba", "4c", 0, 0.109, 0.25], ["Cu", "4c", 0, 0.3204, 0.25], ["Sn", "4c", 0, 0.4568, 0.25], ["Sn", "4c", 0, 0.7491, 0.25]], "relaxed_in": "r²SCAN", "starting_structure": "a calculated one from the Materials Project", "slab": {"atoms": 16, "thickness_A": 19.4, "surface_cell": {"a": 4.67, "b": 4.83, "gamma": 90.0}}}, "values": {"mean_surface_energy_J_per_m2": 0.78, "work_function_eV": [4.59, 1.77], "mean_tensile_surface_stress_averaged_over_directions_N_per_m": 0.1, "outer_atoms_move_out_from_slab_middle_A": [{"Cu": -0.26}, {"Ba": -0.28}]}, "ground_state": {"method": "r²SCAN", "program": "dft", "energy_above_hull_meV_per_atom": 25, "magnetic_order": "none"}, "notes_on_the_results": {"notes": ["The cut breaks 17.7 Ba–Cu (3.63 Å), 17.7 Ba–Sn (3.61 to 3.64 Å) and 4.4 Cu–Sn (2.65 Å) bonds per nm², for the two new faces together.", "Another cut of this face gives 0.84 J/m², as the mean of its two sides."]}, "run_times": {"this_property": ["The learned potential PET-OMat, first guess at the structure, which DFT may not use (8 atoms): 6 s on 4 vCPUs (Intel Xeon).", "The learned potential PET-OMat, screening and relaxations of candidate slabs, 3 runs (at most 112 atoms): from 30 s (1 face) to 2.0 min (13 faces) on 16 vCPUs, summing to 3.1 min.", "r²SCAN relaxation in a fixed cell, 4 runs (cell with vacuum): from 29 s (16 atoms, 64 k-points, 5 steps) to 83 s (24 atoms, 32 k-points, 7 steps) on 16 vCPUs (AMD EPYC), summing to 3.7 min.", "r²SCAN single point, 8 runs: from 27 s (8 atoms, 1,008 k-points) to 76 s (32 atoms, 81 k-points, cell with vacuum) on 16 vCPUs (AMD EPYC), summing to 5.7 min.", "Together these used 3.3 vCPU-hours.", "These runs were for 4 cuts of its faces together."]}}